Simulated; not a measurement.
{"formula": "Li2IrIn", "space_group": "F-43m", "property": "Seebeck coefficient against doping and temperature", "of": {"carriers": "electrons"}, "method": {"name": "Boltzmann equation at a constant relaxation time, on r²SCAN's bands with spin–orbit coupling", "program": "The DFT code and BoltzTraP2 26.3.1", "known_error": "In our tests on six undoped semimetals at 300 K, it had the wrong sign in four, and missed the measured coefficients by 9 to 177 μV/K. In later tests with the DFT code on ScAs and WSi₂, whose bands overlap by over 1 eV, it had the right signs, and missed their small coefficients by up to 7 μV/K. Our only test on a doped crystal whose bands overlap by over 0.1 eV in r²SCAN was Cu₃SbSe₄, which is really a semiconductor, and there it missed measured coefficients by up to 340 μV/K."}, "notes": ["Each mass is that of one parabolic band with as many electrons and the same conductivity or Seebeck coefficient. Those are of the electrons alone, and count the undoped crystal's own among them.", "While one sign of carrier conducts, the coefficient depends on how the relaxation time changes with energy, and not on its length. The second set of values has scattering in proportion to the density of states, which in doped crystals missed measurements by more, nearly always falling short, and sometimes had the wrong sign. Among undoped semimetals it had the measured sign in CoSi, NbP, NbAs, TaAs and ScAs, but on r²SCAN's bands not in Fe₂VAl.", "Doping only moves the Fermi level in the static crystal's bands, which is crude at 10²¹ per cm³. Phonon drag and polarons are left out, and whether the crystal can be so doped or so heated isn't calculated."], "caution": "Some of these results are doubtful; see the notes after them.", "structure": {"cell": {"a": 6.262}, "sites": [["Li", "4a", 0, 0, 0], ["Li", "4c", 0.25, 0.25, 0.25], ["Ir", "4b", 0.5, 0.5, 0.5], ["In", "4d", 0.75, 0.75, 0.75]], "relaxed_in": "r²SCAN", "starting_structure": "a calculated one from the Materials Project"}, "values": {"net_doping_per_cm3": [1e+18, 1e+19, 1e+20, 1e+21], "seebeck_coefficient_microvolt_per_K": {"300 K": [-5, -5, -5, -4], "600 K": [-10, -10, -10, -9], "900 K": [-15, -15, -15, -14]}, "seebeck_coefficient_with_scattering_by_density_of_states_microvolt_per_K": {"300 K": [-8, -8, -8, -7], "600 K": [-15, -15, -15, -13], "900 K": [-21, -21, -20, -19]}, "conductivity_over_relaxation_time_1e18_per_ohm_m_s": {"300 K": [690, 690, 690, 710], "600 K": [680, 690, 690, 710], "900 K": [680, 680, 680, 700]}, "undoped_seebeck_coefficient_microvolt_per_K": {"300 K": -5, "600 K": -10, "900 K": -15}, "undoped_seebeck_coefficient_with_scattering_by_density_of_states_microvolt_per_K": {"300 K": -8, "600 K": -15, "900 K": -21}, "undoped_conductivity_over_relaxation_time_1e18_per_ohm_m_s": {"300 K": 690, "600 K": 680, "900 K": 680}, "undoped_carriers_of_each_sign_per_cm3": {"300 K": 7.4e+21, "600 K": 7.4e+21, "900 K": 7.5e+21}, "fermi_level_above_the_conduction_band_bottom_eV": {"300 K": [0.69, 0.69, 0.7, 0.74], "600 K": [0.69, 0.69, 0.7, 0.74], "900 K": [0.7, 0.7, 0.7, 0.75]}, "conductivity_mass_in_electron_masses": {"300 K": [0.56, 0.56, 0.57, 0.58], "600 K": [0.57, 0.57, 0.57, 0.59], "900 K": [0.57, 0.57, 0.58, 0.59]}, "seebeck_mass_in_electron_masses": {"300 K": [1.2, 1.2, 1.2, 1.1], "600 K": [1.2, 1.2, 1.2, 1.2], "900 K": [1.3, 1.3, 1.3, 1.2]}, "highest_power_factor_over_relaxation_time_1e10_W_per_m_K2_s": {"300 K": 1.7, "600 K": 7.0, "900 K": 16}, "doping_at_that_power_factor_per_cm3": {"300 K": 1e+17, "600 K": 1e+17, "900 K": 1e+17}, "seebeck_coefficient_at_that_power_factor_microvolt_per_K": {"300 K": -5, "600 K": -10, "900 K": -15}, "overlap_of_these_bands_eV": 4.94}, "ground_state": {"method": "r²SCAN", "program": "dft", "energy_above_hull_meV_per_atom": 35, "magnetic_order": "none"}, "notes_on_the_results": {"notes": ["The undoped crystal's own electrons and holes change the coefficient by 10 μV/K or more up to 10²¹ per cm³ at 300 K, up to 10²¹ at 600 K and up to 10²¹ at 900 K, and the second set's often at heavier doping and lower temperature too. Those values hang on the overlap, and on giving electrons and holes the same relaxation time. HSE06 gives these bands no gap.", "The bands have an overlap of 4.94 eV, against an overlap of 5.39 eV without spin–orbit coupling. A narrow gap or an overlap can change much with the method, and these results with it.", "Within 0.3 eV of their bottom, the conduction bands have minima at a point near k = (0.93, 0.55, 0) (6 valleys, in one spin–orbit branch), at X (3 valleys, 0.05 eV higher), at a point near k = (1, 0.15, 0.03) (12 valleys, in one spin–orbit branch, 0.06 eV higher), at W (6 valleys, in one spin–orbit branch, 0.12 eV higher) and further off at other points. Here k is in the reciprocal axes of the conventional cell. Valleys with a barrier of under 15 meV between them count as one. Where the coupling parts the spins, a valley that is named for a point may lie beside it.", "BoltzTraP2 interpolated the bands from 693 k-points that symmetry leaves distinct, and misses further points in and around the overlap by about 1 meV.", "If the real crystal has a gap, even HSE06 may leave it too narrow or closed, since the structure was relaxed without one, which can move the bonds that set it.", "The undoped values hang on the overlap, and the coefficient above all on the assumption that electrons and holes have the same relaxation time.", "The highest power factor is sought among the dopings of 10¹⁷ to 10²¹ per cm³ that give the coefficient the carriers' own sign, and leave the Fermi level within 0.5 eV of the overlap. At 300, 600 and 900 K it is still rising at one of those limits. At 300, 600 and 900 K its coefficient is under 100 μV/K in size, so the carriers' own conduction of heat would leave a poor thermoelectric."]}, "run_times": {"this_property": ["r²SCAN+SOC single point with band energies (4 atoms, 1,024 k-points, bands at 35 k-points): 11 s on 4 vCPUs (AMD EPYC).", "r²SCAN+SOC single point with band energies, 3 runs (4 atoms, 1,024 k-points): from 10 s (bands at 188 k-points) to 11 s (bands at 248 k-points) on 16 vCPUs, summing to 31 s.", "BoltzTraP2, band interpolation and Boltzmann transport (4 atoms, 12 bands, 693 irreducible k-points): 42 s on 4 vCPUs (Intel Xeon).", "BoltzTraP2, band interpolation and search for valleys (4 atoms, 12 bands, 693 irreducible k-points): 43 s on 4 vCPUs (Intel Xeon).", "Together these used 15 vCPU-minutes."]}}